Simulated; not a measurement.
{"formula": "LiBiCu2F8", "space_group": "I422", "property": "magnetic ground state among collinear orders", "method": {"name": "r²SCAN", "program": "dft", "known_error": "On insulators without a U in our tests, it told rightly whether a magnet has a net moment or is an antiferromagnet in 124 of 135, missed measured ordered moments by 0.4 μB on average, and gave an order to 9 of 22 that really have none. Its competing phases and elements may have used any of our builds. Put on one zero, their energies agreed within 0.13 meV per atom in nine of ten, but about one magnetic run in fifty ended in another state."}, "notes": ["The moments are spins alone, and a site's is that within a sphere whose radius is about 0.4 of its atom's shortest bond.", "The values with spin–orbit coupling rest on a further run, with no atom moved and the spins started along c. All the others leave it out."], "caution": "Some of these results are doubtful; see the notes after them.", "structure": {"cell": {"a": 5.328, "c": 10.32}, "sites": [["Li", "2a", 0, 0, 0], ["Bi", "2b", 0, 0, 0.5], ["Cu", "4d", 0, 0.5, 0.25], ["F", "16k", 0.1773, 0.3154, 0.8775]], "relaxed_in": "r²SCAN", "starting_structure": "a calculated one, made by putting other elements into a structure from the Materials Project or the Crystallography Open Database and relaxing it with the learned potential PET-OMat"}, "values": {"magnetic_order": "antiferromagnetic", "kind_of_order_is_decided_in_this_method": true, "net_moment_μB_per_formula_unit": 0.0, "site_moments_μB": {"Cu": [0.76, -0.76], "F": [0.06, -0.06]}, "with_spin_orbit": {"sizes_of_spin_moments_μB": {"Cu": 0.76}}, "without_it_on_the_same_k_points": {"sizes_of_spin_moments_μB": {"Cu": 0.76}}, "list_of_orders": [{"order": "the ground state's order (spins opposed in none of the Cu–Cu pairs at 3.77 Å and all at 5.16 Å)", "energy_meV_per_magnetic_atom": -1.9}, {"order": "spins opposed in all of the Cu–Cu pairs at 3.77 Å and none at 5.16 Å", "energy_meV_per_magnetic_atom": -1.3}, {"order": "spins opposed in half of the Cu–Cu pairs at 3.77 Å and all at 5.16 Å", "energy_meV_per_magnetic_atom": -1.0}, {"order": "spins opposed in half of the Cu–Cu pairs at 3.77 Å and half at 5.16 Å", "energy_meV_per_magnetic_atom": -0.8}, {"order": "parallel spins", "energy_meV_per_magnetic_atom": 0}]}, "ground_state": {"method": "r²SCAN", "program": "dft", "energy_above_hull_meV_per_atom": 29}, "notes_on_the_results": {"notes": ["By their coarse meshes of k-points, the list's energies can be several meV off.", "Spins are parallel out to 3.77 Å, and opposed in all of the Cu–Cu pairs at 5.16 Å and in none at 5.33 Å. The spins form alternating (001) layers, 5.2 Å apart.", "This is the lowest state found from nine collinear starts. The list's distances and energies, per Cu, are from rougher runs with fewer k-points, on the structure relaxed from parallel spins. With the full k-points, and relaxed only where that promised a gain, this state lies 1.9 meV per Cu below parallel spins. Relaxing this order promised next to no gain, so its structure is the one to which the parallel start relaxed. The list leaves out further states, from −0.7 up.", "Without a U, the gap in r²SCAN of a compound with moments on an open d shell can be several times too narrow."]}}